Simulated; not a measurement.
{"formula": "KHg(CN)2Cl·H2O", "space_group": "Pnma", "property": "lattice thermal conductivity", "of": {"temperature_K": 600}, "method": {"name": "the phonons' Boltzmann equation by relaxation times, with three-phonon and isotope scattering, and wave-like tunnelling between branches, on forces from r²SCAN+rVV10", "program": "The DFT code and phono3py 4.13, with our own scripts for the force constants", "known_error": "In our tests near 300 K, some in PBEsol, crystals that were too anharmonic for this method or had imaginary modes came out at 0.3 to 4 times the measured value."}, "notes": ["The crystal is taken as perfectly ordered, and any mixing of its elements on one kind of site, as in a solid solution, would usually lower the conductivity, and greatly if their masses differ widely.", "Hydrogen's zero-point motion is large, and its effect on the force constants is left out.", "Wavevectors q are in the reciprocal axes of the conventional cell.", "The values leave out spin–orbit coupling.", "The remaining notes are on the crystal's structure and ground state.", "The gap in r²SCAN+rVV10 is typically 20 to 30% too narrow, by our tests.", "With spin–orbit coupling a gap in r²SCAN+rVV10 is usually too narrow, so it needn't be nearer the real one than the gap without."], "caution": "Some of these results are doubtful; see the notes after them.", "structure": {"cell": {"a": 8.884, "b": 4.156, "c": 18.402}, "sites": [["K", "4c", 0.2162, 0.25, 0.0192], ["Hg", "4c", 0.0199, 0.25, 0.746], ["C", "4c", 0.0468, 0.25, 0.6357], ["C", "4c", 0.4888, 0.25, 0.6441], ["O", "4c", 0.2249, 0.25, 0.4286], ["N", "4c", 0.0635, 0.25, 0.5733], ["N", "4c", 0.4675, 0.25, 0.582], ["H", "4c", 0.1172, 0.25, 0.4349], ["H", "4c", 0.239, 0.25, 0.376], ["Cl", "4c", 0.2343, 0.25, 0.2573]], "relaxed_in": "r²SCAN+rVV10", "starting_structure": "a calculated one from the Materials Cloud three-dimensional crystals database, as copied in the data set Massive Atomic Diversity"}, "values": {"conductivity_W_per_m_K": null}, "ground_state": {"method": "r²SCAN+rVV10", "program": "dft", "energy_above_hull_meV_per_atom": 298, "magnetic_order": "none"}, "notes_on_the_results": {"notes": ["The conductivity isn't settled, since the fitted force constants give imaginary phonons, among them one of 6i cm⁻¹ at q = (0, 1/2, 0) (in the Brillouin zone of Pnma), with 34% of its kinetic energy on Hg, 21% on K and 19% on Cl, which may be the fit's error or a real instability.", "With the imaginary modes simply left out, phono3py gives 1.2 W/(m K) at 600 K, as a mean over directions, with principal values from 0.41 to 2.2. That is by relaxation times and tunnelling, and without four-phonon scattering. It may be far off, and counts as no value. In our test in DFT, five real crystals with modes of up to 110i cm⁻¹ came out at 0.3 to 1.9 times their measured conductivities.", "In its harmonic spectrum, by frozen waves, a mode at Γ or on the zone's boundary is too soft, beside the calculation's noise, to be sure of its frequency or that it's real."]}, "run_times": {"this_property": ["Drawing of randomly displaced supercells: 3 s on 4 vCPUs (Intel Xeon).", "r²SCAN+rVV10 single point, 40 runs: from 8 s (120 atoms, 2 k-points) to 63 s (160 atoms, 4 k-points) on 16 vCPUs, summing to 20 min.", "r²SCAN DFPT permittivity and Born charges with their ground state (40 atoms, 18 k-points, further k-points of its own for the field's response): 73 s on 16 vCPUs (Intel Xeon).", "phono3py, harmonic phonons, after a fit of force constants to given forces (40 atoms, 135 q-points): 2.7 min on 16 vCPUs (AMD EPYC).", "phono3py, phonon Boltzmann transport by relaxation times with three-phonon scattering, after a fit of force constants to given forces (40 atoms, 135 q-points): 5.8 min on 16 vCPUs (AMD EPYC).", "Together these used 7.9 vCPU-hours."]}}